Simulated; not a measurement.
{"material": "Au(001) on ReB₂(11−20) (rhenium diboride structure)", "family": "metal films on borides", "design": {"metal": "Au(001)", "substrate": "ReB2(11-20)"}, "interface": "Au(001) on ReB₂(11−20) (rhenium diboride structure)", "metal_structure": "fcc", "model": "A clean film on a clean face, at 0 K. It is strained to a common cell with at least six of its atoms to a layer, and never to a smaller one or a multiple of that, even where the two lattices match, so it usually meets the face at many different sites. The work of adhesion is the work to part them, or twice the metal's surface energy if that is less. The contact angle follows from it by the Young–Dupré equation.", "method": "r²SCAN+rVV10 with PAW at 450 eV, in the DFT code. The learned potential PET-MAD searched for the face's reconstruction and the film's placing, and DFT relaxed the lowest that it found, with the ceramic's lower half held and the film's outer layers rigid. There is no dipole correction. Each material's crystal and surface energy, and an insulator's band edges, were calculated once beforehand, and aren't among this design's timed runs.", "check_against_measurements": {"summary": "The work of adhesion was compared with published wetting, mostly read at second hand (Samsonov 1973, Passerone 2006 and 2007, and others). Nearly all is of liquid drops, whose works were divided by 0.78, the median ratio of the liquids' measured tensions to the calculated surface energies. On 18 pairs, changes were 1.21 J/m² off, against 1.36 for predicting none. All 18 were calculated to wet fully, though 13 were measured at over 90°, perhaps on oxidised faces. Each value is then twice the metal's surface energy, whatever the substrate. With one disputed pair, Cu on TiB₂, the method is no better than predicting no change. The height is unchecked. Those pairs are all on TiB₂, ZrB₂ and HfB₂, so the other borides are unchecked, as are films of Sb, Bi and compounds.", "properties": {"work of adhesion": {"bar": "missed, with an error in a change of 1.21 J/m² where at most 0.45 was allowed, and 55% of signs right where 80% were needed", "least_change_taken_as_resolved": "1.3 J/m²"}}}, "work_of_adhesion_J_per_m2": 2.79, "work_to_part_J_per_m2": 3.23, "work_to_part_before_sides_relax_J_per_m2": 3.66, "work_to_part_by_PET_MAD_J_per_m2": 2.37, "given_back_as_sides_relax_J_per_m2": {"film": 0.32, "ceramic": 0.11}, "contact_angle_degrees": 0, "metal_surface_energy_J_per_m2": 1.39, "ceramic_surface_energy_mean_of_both_faces_J_per_m2": 4.25, "first_layer_above_highest_ceramic_atom_angstrom": 1.99, "first_layer_to_nearest_ceramic_atom": {"Au–Re": {"least_angstrom": 2.63, "mean_angstrom": 2.78, "film_atoms": 9, "film_atoms_near_the_least": 9, "near_means_within_angstrom": 0.35}, "Au–B": {"least_angstrom": 2.17, "mean_angstrom": 2.43, "film_atoms": 9, "film_atoms_near_the_least": 7, "near_means_within_angstrom": 0.35}}, "in_the_top_angstrom_of_a_cell_of_the_bare_face": "4 B and 2 Re", "area_angstrom2": 74.8, "film_principal_strains": [0.0397, -0.0485], "angle_as_laid_between_film_shortest_in_plane_bond_and_face_shortest_repeat_degrees": 36.6, "k_mesh": [3, 3, 1], "crystals": ["ReB₂ is indexed in P63/mmc, with a = 2.897 Å, c = 7.457 Å, as DFT relaxed it. It started from the Crystallography Open Database's entry 2310090, which PET-MAD relaxed first."], "structure_relaxed_by_PET_MAD": {"cell_angstrom": [[5.018, 7.457, 0.0], [-5.018, 7.457, 0.0], [0.0, 0.0, 26.575]], "elements": ["Re", "Re", "B", "B", "B", "B", "Re", "Re", "B", "B", "B", "B", "Re", "Re", "B", "B", "B", "B", "Re", "Re", "B", "B", "B", "B", "Re", "Re", "Re", "Re", "B", "B", "B", "B", "B", "B", "B", "B", "Re", "Re", "Re", "Re", "B", "B", "B", "B", "B", "B", "B", "B", "Re", "Re", "Re", "Re", "B", "B", "B", "B", "B", "B", "B", "B", "Re", "Re", "B", "B", "B", "B", "Re", "Re", "B", "B", "B", "B", "Au", "Au", "Au", "Au", "Au", "Au", "Au", "Au", "Au", "Au", "Au", "Au", "Au", "Au", "Au", "Au", "Au", "Au", "Au", "Au", "Au", "Au", "Au", "Au", "Au", "Au", "Au", "Au", "Au", "Au", "Au", "Au", "Au", "Au", "Au", "Au"], "positions_angstrom": [[0.723, 1.864, 5.593], [0.723, 9.321, 5.593], [0.785, 4.031, 5.5], [0.785, 11.488, 5.5], [0.784, 7.153, 5.502], [-4.234, 7.153, 5.502], [-0.725, 13.05, 5.593], [-0.725, 5.593, 5.593], [-0.785, 10.882, 5.503], [-0.785, 3.425, 5.503], [-0.786, 7.759, 5.501], [4.232, 7.759, 5.501], [-1.678, 9.321, 6.836], [3.34, 9.321, 6.836], [-1.697, 11.545, 6.856], [-1.697, 4.088, 6.856], [3.321, 7.097, 6.856], [-1.697, 7.097, 6.856], [1.677, 5.592, 6.836], [-3.342, 5.592, 6.836], [1.696, 3.369, 6.855], [1.696, 10.826, 6.855], [-3.322, 7.816, 6.855], [1.696, 7.816, 6.855], [-0.836, 13.05, 8.323], [-0.836, 5.593, 8.323], [0.836, 1.864, 8.323], [0.836, 9.321, 8.323], [-0.836, 10.827, 8.323], [-0.836, 3.37, 8.323], [0.836, 4.087, 8.323], [0.836, 11.544, 8.323], [0.836, 7.098, 8.323], [-4.182, 7.098, 8.323], [-0.836, 7.815, 8.323], [4.182, 7.815, 8.323], [1.679, 5.591, 9.764], [-3.334, 5.59, 9.753], [-1.679, 9.321, 9.764], [3.334, 9.32, 9.758], [1.669, 3.376, 9.773], [1.669, 10.829, 9.77], [-1.67, 11.542, 9.768], [-1.673, 4.078, 9.766], [3.34, 7.102, 9.759], [-1.667, 7.105, 9.761], [-3.342, 7.813, 9.753], [1.666, 7.812, 9.772], [-0.824, 13.049, 11.225], [-0.827, 5.584, 11.211], [0.825, 1.862, 11.21], [0.836, 9.321, 11.247], [-0.833, 10.833, 11.23], [-0.837, 3.378, 11.232], [0.83, 4.087, 11.253], [0.841, 11.546, 11.233], [0.835, 7.096, 11.252], [-4.184, 7.102, 11.193], [-0.825, 7.806, 11.226], [4.189, 7.818, 11.191], [-1.74, 9.311, 12.569], [3.296, 9.311, 12.582], [-1.738, 11.523, 12.583], [-1.704, 4.06, 12.64], [3.314, 7.117, 12.559], [-1.704, 7.099, 12.584], [1.745, 5.586, 12.594], [-3.259, 5.61, 12.558], [1.701, 3.359, 12.624], [1.694, 10.845, 12.627], [-3.308, 7.79, 12.571], [1.721, 7.805, 12.618], [-1.127, 3.362, 14.786], [0.506, 5.577, 14.936], [-1.67, 7.376, 14.77], [-4.198, 9.11, 14.079], [2.298, 7.8, 14.847], [0.435, 9.733, 14.144], [-2.093, 11.251, 14.8], [-3.441, 4.79, 15.108], [-0.481, 13.699, 14.123], [-0.761, 1.054, 16.705], [0.855, 3.44, 16.89], [-1.385, 5.173, 16.998], [-3.629, 6.881, 16.903], [2.588, 5.955, 16.927], [0.284, 7.657, 16.909], [-1.953, 9.271, 16.821], [1.933, 10.012, 16.865], [-0.314, 11.683, 16.979], [-1.106, 3.047, 19.025], [0.567, 5.533, 19.025], [-1.663, 7.19, 19.025], [-3.894, 8.847, 19.025], [2.24, 8.018, 19.025], [0.01, 9.676, 19.025], [-2.221, 11.333, 19.025], [-3.336, 4.704, 19.025], [-0.548, 13.818, 19.025], [-0.827, 0.976, 21.075], [0.846, 3.461, 21.075], [-1.384, 5.118, 21.075], [-3.615, 6.776, 21.075], [2.519, 5.947, 21.075], [0.288, 7.604, 21.075], [-1.942, 9.261, 21.075], [1.961, 10.09, 21.075], [-0.269, 11.747, 21.075]]}, "structure_relaxed_by_DFT": {"cell_angstrom": [[5.018, 7.457, 0.0], [-5.018, 7.457, 0.0], [0.0, 0.0, 26.575]], "elements": ["Re", "Re", "B", "B", "B", "B", "Re", "Re", "B", "B", "B", "B", "Re", "Re", "B", "B", "B", "B", "Re", "Re", "B", "B", "B", "B", "Re", "Re", "Re", "Re", "B", "B", "B", "B", "B", "B", "B", "B", "Re", "Re", "Re", "Re", "B", "B", "B", "B", "B", "B", "B", "B", "Re", "Re", "Re", "Re", "B", "B", "B", "B", "B", "B", "B", "B", "Re", "Re", "B", "B", "B", "B", "Re", "Re", "B", "B", "B", "B", "Au", "Au", "Au", "Au", "Au", "Au", "Au", "Au", "Au", "Au", "Au", "Au", "Au", "Au", "Au", "Au", "Au", "Au", "Au", "Au", "Au", "Au", "Au", "Au", "Au", "Au", "Au", "Au", "Au", "Au", "Au", "Au", "Au", "Au", "Au", "Au"], "positions_angstrom": [[0.723, 1.864, 5.593], [0.723, 9.321, 5.593], [0.785, 4.031, 5.5], [0.785, 11.488, 5.5], [0.784, 7.153, 5.502], [-4.234, 7.153, 5.502], [-0.725, 13.05, 5.593], [-0.725, 5.593, 5.593], [-0.785, 10.882, 5.503], [-0.785, 3.425, 5.503], [-0.786, 7.759, 5.501], [4.232, 7.759, 5.501], [-1.678, 9.321, 6.836], [3.34, 9.321, 6.836], [-1.697, 11.545, 6.856], [-1.697, 4.088, 6.856], [3.321, 7.097, 6.856], [-1.697, 7.097, 6.856], [1.677, 5.592, 6.836], [-3.342, 5.592, 6.836], [1.696, 3.369, 6.855], [1.696, 10.826, 6.855], [-3.322, 7.816, 6.855], [1.696, 7.816, 6.855], [-0.836, 13.05, 8.323], [-0.836, 5.593, 8.323], [0.836, 1.864, 8.323], [0.836, 9.321, 8.323], [-0.836, 10.827, 8.323], [-0.836, 3.37, 8.323], [0.836, 4.087, 8.323], [0.836, 11.544, 8.323], [0.836, 7.098, 8.323], [-4.182, 7.098, 8.323], [-0.836, 7.815, 8.323], [4.182, 7.815, 8.323], [1.67, 5.592, 9.759], [-3.336, 5.591, 9.746], [-1.671, 9.321, 9.763], [3.339, 9.321, 9.759], [1.668, 3.373, 9.768], [1.674, 10.826, 9.766], [-1.676, 11.539, 9.761], [-1.674, 4.082, 9.769], [3.335, 7.1, 9.754], [-1.668, 7.101, 9.766], [-3.338, 7.815, 9.753], [1.665, 7.814, 9.774], [-0.81, 13.047, 11.186], [-0.833, 5.589, 11.223], [0.812, 1.865, 11.192], [0.831, 9.32, 11.236], [-0.816, 10.812, 11.208], [-0.839, 3.365, 11.229], [0.812, 4.101, 11.236], [0.835, 11.553, 11.222], [0.82, 7.081, 11.248], [-4.191, 7.096, 11.181], [-0.825, 7.825, 11.233], [4.196, 7.821, 11.183], [-1.734, 9.321, 12.59], [3.316, 9.294, 12.6], [-1.723, 11.526, 12.543], [-1.711, 4.062, 12.636], [3.372, 7.086, 12.576], [-1.724, 7.113, 12.587], [1.759, 5.579, 12.576], [-3.306, 5.616, 12.562], [1.695, 3.364, 12.602], [1.685, 10.844, 12.629], [-3.337, 7.8, 12.587], [1.767, 7.779, 12.578], [-1.137, 3.45, 14.729], [0.572, 5.606, 14.931], [-1.465, 7.476, 14.71], [-4.082, 9.262, 14.139], [2.146, 7.951, 14.792], [0.379, 9.989, 14.227], [-1.879, 11.57, 14.738], [-3.411, 4.926, 15.099], [-0.338, 14.161, 14.288], [-0.762, 1.099, 16.632], [0.877, 3.47, 16.816], [-1.353, 5.238, 16.944], [-3.53, 7.05, 16.805], [2.63, 6.048, 16.847], [0.302, 7.711, 16.905], [-1.886, 9.413, 16.679], [1.97, 10.069, 16.803], [-0.25, 11.764, 16.97], [-1.071, 3.107, 18.92], [0.602, 5.592, 18.92], [-1.629, 7.249, 18.92], [-3.859, 8.906, 18.92], [2.274, 8.078, 18.92], [0.044, 9.735, 18.92], [-2.186, 11.392, 18.92], [-3.301, 4.764, 18.92], [-0.514, 13.878, 18.92], [-0.792, 1.035, 20.97], [0.88, 3.521, 20.97], [-1.35, 5.178, 20.97], [-3.58, 6.835, 20.97], [2.553, 6.006, 20.97], [0.323, 7.664, 20.97], [-1.907, 9.321, 20.97], [1.996, 10.149, 20.97], [-0.235, 11.806, 20.97]]}, "work_of_adhesion_is_capped": "The calculated work to part is larger than the metal's own work of cohesion, so the work of adhesion is the latter. The work to part is the interface's, and a margin of under about 0.1 J/m² doesn't settle which would break first.", "run_times": ["search of a film's placings with PET-MAD (108 atoms): 75 s on 16 vCPUs (AMD EPYC).", "r²SCAN+rVV10 relaxation of a slab, 5 runs (36 to 108 atoms): 75 to 1,331 s each on 16 vCPUs (Intel Xeon)."]}